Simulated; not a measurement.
{"subject": "Segregation of Si in place of Ni to the Σ3 (111)[1-10] symmetric tilt boundary of NiAl (CsCl type)", "series": ["Guests in place of Ni at the Σ3 (111)[1-10] symmetric tilt boundary of NiAl (CsCl type), in which the guest changes", "Si in place of Ni at the grain boundaries of NiAl (CsCl type), in which the boundary changes"], "method": "Plane-wave PAW r²SCAN, at a cutoff of 480 eV, with no spin–orbit coupling, zero-point energy or entropy. The periodic cell has 128 sites and one guest for every 0.57 nm² of the boundary, 8.1 Å from its images. Its size is fixed, and its second boundary, whose atoms are held, is 13.6 Å away. The learned potential PET-MAD proposed forms at the boundary from 24 starts. r²SCAN relaxed 2 of those forms, mostly the likeliest to be lowest. The perfect crystal, in a cell of 128 sites, was searched likewise. Throughout, the perfect crystal included, the guest replaces one Ni atom. It may prefer another sort of site, which isn't compared here. A guest beside a vacancy wasn't tried, and a large one may lie lower there. Relaxations ran to 0.015 eV/Å, looser than the program's default, on 6 k-points with a Gaussian smearing of 0.25 eV. Each energy is a single point on 35 k-points, at a smearing of 0.15 eV, with a search for lower electronic states, extrapolated to no smearing. In those the program solves a few k-points and interpolates to the rest, which isn't its default, and the search's trials take a coarser mesh. The other cells' meshes are about as dense. The other methods are such single points on r²SCAN's lowest structures, scaled to their own volume of NiAl: PBEsol (360 eV, lengths × 0.9993) and RPBE (360 eV, lengths × 1.0186). Neighbours are an element's atoms up to 1.25 times as far as its nearest. A segregation energy is a form's energy less that of the guest's lowest form in the perfect crystal, so a negative one means that the boundary binds it. Whether the guest would dissolve or precipitate isn't tested.", "known_errors": "In our tests on 6 cases in conducting compounds, twice the area moved the lowest segregation energy by 0.03 eV on average (3% of the mean size, and at most 0.05 eV), and the change in the work of separation by 0.02 eV on average (2% of the mean size, and at most 0.03 eV). Harder searches on other potentials found a form over 0.05 eV lower, in the bulk or at the boundary, in 1 of 20 random cases, and on the faces in 1 of 20. The wider cells were of NiAl, RuAl and TiN, the searches were in those, ZrN and TaN, and neither had a silicide or an antisite.", "lab_check": "Too few measurements could be compared to pass or fail our segregation energies in conducting compounds. Against the only one, a loosely measured free energy in NiAl, r²SCAN bound the guest too strongly, by 438% of the measured size.", "clean_boundary": {"method": "r²SCAN", "crystal": "CsCl type", "sigma": 3, "disorientation_deg": 60.0, "energy_J_m2": 0.834, "excess_volume_A": 0.34, "work_of_separation_J_m2": 3.69, "roomiest_hole_radius_A": 1.94, "roomiest_hole_radius_in_the_bulk_A": 1.6, "repeat_in_coincidence_cells": 1, "found_by": "A search of 665 trials on interatomic potentials, ranked by the learned PET-MAD, varied the grains' slide, the boundary's number of atoms and its repeat, at the crystal's composition. r²SCAN relaxed the lowest candidates, and this is the lowest of those that ended soundly, or the simplest that ties with it."}, "in_the_perfect_crystal": [{"form": "in place of Ni", "r²SCAN": {"site_without_the_guest": {"neighbours": "8 Al at a mean 2.48 Å and 6 Ni at a mean 2.86 Å", "Voronoi_volume_A3": 11.7}, "guest_to_neighbours_A": {"Al": [2.57, 2.57, 2.57, 2.57, 2.57, 2.57, 2.57, 2.57], "Ni": [2.82, 2.82, 2.82, 2.83, 2.83, 2.83]}, "guest_Voronoi_volume_A3": 12.6, "largest_move_of_the_host_A": 0.1, "guest_Bader_charge_e": -1.78}}], "at_the_boundary": [{"form": "in place of Ni, 1.2 Å from the plane", "such_places_per_nm2": 14.08, "r²SCAN": {"site_without_the_guest": {"neighbours": "7 Al at a mean 2.49 Å and 4 Ni at a mean 2.63 Å", "Voronoi_volume_A3": 11.8}, "guest_to_neighbours_A": {"Ni": [2.19, 2.61, 2.61, 2.61], "Al": [2.52, 2.57, 2.57, 2.57, 2.74, 2.74, 2.74]}, "guest_Voronoi_volume_A3": 12.7, "largest_move_of_the_host_A": 0.18, "guest_Bader_charge_e": -1.3, "segregation_energy_eV": -1.3}}, {"form": "in place of Ni, 2.6 Å from the plane", "such_places_per_nm2": 14.08, "r²SCAN": {"site_without_the_guest": {"neighbours": "8 Al at a mean 2.51 Å and 6 Ni at a mean 2.81 Å", "Voronoi_volume_A3": 11.9}, "guest_to_neighbours_A": {"Ni": [2.49, 2.49, 2.49], "Al": [2.51, 2.51, 2.51, 2.53, 2.65, 2.65, 2.65, 2.77]}, "guest_Voronoi_volume_A3": 12.4, "largest_move_of_the_host_A": 0.2, "guest_Bader_charge_e": -1.48, "segregation_energy_eV": -0.53}}], "lowest_form": {"segregation_energy_eV": {"r²SCAN": -1.3, "PBEsol": -1.22, "RPBE": -1.17}, "agreement": "The methods agree on the sign. In r²SCAN, PBEsol and RPBE the boundary binds the guest. They span 0.13 eV, or 10% of the largest."}, "cohesion": {"method": "The cell is parted at the weakest cut that was found for the clean boundary (others may be as weak) by 13 Å of vacuum, with a dipole correction, and relaxed. The change in the work of separation is the guest's energy on the faces less that in its lowest form at the boundary (Rice and Wang's measure), so a positive one strengthens it and a negative one embrittles it. This is ideal brittle parting, with no plasticity, and it matters only as far as the guest gathers there. r²SCAN relaxed 5 of the potential's forms on the faces.", "lab_check": "Too few measurements could be compared to pass or fail our changes to cohesion in conducting compounds. r²SCAN had the right sign for 0 of 2 guests that mechanical tests find to strengthen NiAl's boundaries, or for 2 of 2 with the guest left where the cut finds it. No other compound was checked.", "doubts": ["Some of these results are doubtful; see the notes after them."], "with_the_guest_in_its_lowest_form_on_or_just_under_either_face": {"form": "0.8 Å beyond the outermost plane of a face that ends in Ni, with one Ni site left empty 2.7 Å away", "r²SCAN": {"site_without_the_guest": {"neighbours": "4 Al at a mean 2.36 Å and 3 Ni at a mean 2.69 Å"}, "guest_off_that_site_A": 2.72, "guest_to_neighbours_A": {"Ni": [2.29, 2.29, 2.34], "Al": [2.55, 2.8, 2.8]}, "largest_move_of_the_host_A": 0.17, "guest_Bader_charge_e": -0.27, "change_in_work_function_eV": 0.38, "segregation_energy_eV": -2.89}, "change_in_work_of_separation_eV_per_guest": {"r²SCAN": -1.6, "PBEsol": -1.52, "RPBE": -1.26}, "at_this_coverage": {"r²SCAN": {"J_m2": -0.45, "percent_of_the_clean_work": -12.2}}, "agreement": "The methods agree on the sign. In r²SCAN, PBEsol and RPBE it lowers the work of separation of the boundary. They span 0.34 eV, or 21% of the largest."}, "with_the_guest_left_where_that_cut_finds_it": {"form": "1.2 Å beyond the outermost plane of a face that ends in Al, with one Ni site left empty on the other face", "r²SCAN": {"site_without_the_guest": {"neighbours": "4 Al at a mean 2.36 Å and 3 Ni at a mean 2.69 Å"}, "guest_to_neighbours_A": {"Ni": [2.27], "Al": [2.57, 2.57, 2.58]}, "largest_move_of_the_host_A": 0.21, "guest_Bader_charge_e": -1.02, "change_in_work_function_eV": 0.56, "segregation_energy_eV": -2.23}, "change_in_work_of_separation_eV_per_guest": {"r²SCAN": -0.93, "PBEsol": -0.81, "RPBE": -0.74}, "at_this_coverage": {"r²SCAN": {"J_m2": -0.26, "percent_of_the_clean_work": -7.1}}, "agreement": "The methods agree on the sign. In r²SCAN, PBEsol and RPBE it lowers the work of this parting, which isn't the easiest. They span 0.19 eV, or 20% of the largest."}, "notes_on_the_results": {"doubts": ["So its faces are metastable, and the value of a guest that disturbs them is unsure by up to about 0.7 eV."]}}, "structure": {"about": "The lowest form at the boundary, relaxed in r²SCAN, in Å, from the guest outwards. The boundary is normal to z.", "cell": [[8.1, 0.0, 0.0], [4.05, 7.015, 0.0], [0.0, 0.0, 27.127]], "atoms": "Si 0.00 0.00 0.00; Ni 0.00 0.00 2.19; Al 0.00 0.00 -2.52; Al 0.00 -2.46 -0.74; Al -2.13 1.23 -0.74; Al 2.13 1.23 -0.74; Ni -1.93 -1.11 -1.36; Ni 1.93 -1.11 -1.36; Ni 0.00 2.23 -1.36; Al -2.16 -1.24 1.15; Al 2.16 -1.24 1.15; Al 0.00 2.49 1.15; Al 0.00 -2.34 2.86; Al -2.03 1.17 2.86; Al 2.03 1.17 2.86; Ni 2.03 1.17 -3.22; Ni 0.00 -2.34 -3.22; Ni -2.03 1.17 -3.22; Ni -2.04 -3.50 -0.08; Ni -4.05 -0.02 -0.08; Ni -2.00 -1.16 3.67; Ni 2.01 -1.16 3.67; Ni 0.00 2.32 3.67; Al 0.00 0.00 4.61; Al 2.02 -1.17 -4.02; Al 0.00 2.33 -4.02; Al -2.02 -1.17 -4.02; Ni -2.02 -3.51 2.30; Ni -4.05 0.00 2.30; Al -2.06 -3.49 -2.44; Al -4.05 -0.04 -2.44; Al -4.05 -2.34 -0.81; Al 4.05 2.34 1.10; Ni 0.00 0.00 -4.93; Ni 4.05 2.34 -1.59; Al -4.05 -2.34 2.97; Ni -4.05 -2.34 -3.36; Ni 0.00 -2.34 5.38; Ni -2.02 1.17 5.38; Ni 2.02 1.17 5.38; Ni 4.05 2.34 3.69; Al -2.03 -3.50 4.64; Al -4.05 -0.01 4.64; Al 2.03 1.17 -5.71; Al -2.03 1.17 -5.71; Al 0.00 -2.34 -5.71; Al 4.05 2.34 -4.05; Ni -2.04 -3.50 -4.89; Ni -4.05 -0.02 -4.89; Al 2.02 -1.17 6.21; Al 0.00 2.33 6.21; Al -2.02 -1.17 6.21; Ni 2.02 -1.17 -6.51; Ni 0.00 2.33 -6.51; Ni -2.02 -1.17 -6.51; Ni -6.06 -3.50 -0.08; Ni 0.00 0.00 7.07; Ni -4.05 -2.34 5.45; Ni -6.07 -3.51 2.30; Al 0.00 0.00 -7.38; Al -6.04 -3.49 -2.44; Al -4.05 -2.34 -5.76; Al 4.05 2.34 6.21; Ni 4.05 2.34 -6.49; Ni 2.02 3.51 7.08; Ni 4.05 0.00 7.08; Al 2.02 1.17 7.88; Al 0.00 -2.34 7.88; Al -2.03 1.17 7.88; Al -6.07 -3.50 4.64; Al 4.05 0.00 -7.37; Al 2.02 3.50 -7.37; Ni 2.02 1.17 -8.20; Ni -2.03 1.17 -8.20; Ni -0.01 -2.34 -8.20; Ni -6.06 -3.50 -4.89; Ni 2.02 -1.17 8.68; Ni 0.00 2.33 8.68; Ni -2.03 -1.17 8.68; Al -4.05 -2.34 7.90; Al 2.02 -1.17 -8.96; Al -0.01 2.33 -8.96; Al -2.03 -1.17 -8.96; Ni -4.06 -2.34 -8.21; Al 0.00 0.00 9.54; Ni 4.05 2.34 8.67; Ni -0.01 -0.01 -9.90; Ni 6.07 3.51 7.08; Al 4.04 2.33 -8.96; Al 6.07 3.50 -7.37; Al 4.05 0.00 9.54; Al 2.02 3.50 9.54; Ni 2.02 1.17 10.37; Ni -2.03 1.17 10.36; Ni -0.01 -2.34 10.36; Ni 2.02 3.50 -9.90; Ni 4.04 -0.01 -9.90; Al 2.01 1.16 -10.72; Al -2.04 1.16 -10.72; Al -0.01 -2.34 -10.72; Al 2.02 -1.17 11.13; Al -0.01 2.33 11.13; Al -2.03 -1.17 11.13; Ni -4.05 -2.34 10.37; Ni -0.01 2.33 -11.30; Ni 2.01 -1.18 -11.30; Ni -2.04 -1.18 -11.30; Al -4.06 -2.34 -10.72; Al 6.07 3.50 9.54; Al 4.04 2.33 11.13; Ni -0.01 -0.01 12.07; Ni 6.07 3.50 -9.90; Ni 4.04 2.33 -11.30; Al -0.01 -0.01 -12.48; Ni 2.02 3.50 12.07; Ni 4.04 -0.01 12.07; Al 2.01 1.16 12.89; Al -2.04 1.16 12.89; Al -0.01 -2.34 12.89; Al 2.01 3.50 -12.48; Al 4.04 -0.01 -12.48; Ni -0.01 2.33 13.47; Ni 2.01 -1.18 13.47; Ni -2.04 -1.18 13.47; Al -4.06 -2.34 12.89; Ni 6.07 3.50 12.07; Ni 4.04 2.33 13.47; Al 6.06 3.50 -12.48"}, "run_times": ["relaxations with the learned potential PET-MAD, which propose the guest's sites, 3 runs (128 atoms): 78 to 232 s each on 16 vCPUs (AMD EPYC).", "r²SCAN relaxation, 12 runs (128 atoms): 86 to 410 s each on 8 vCPUs (AMD EPYC).", "r²SCAN single point, with a search for lower electronic states, in the DFT code, 2 runs (128 atoms): 30 to 47 s each on one H200.", "r²SCAN single point, with a search for lower electronic states, in the DFT code, 5 runs (128 atoms): 261 to 767 s each on 16 vCPUs (AMD EPYC).", "PBEsol stresses of the perfect crystal, for its lattice, in the DFT code (2 atoms): 5 s on 16 vCPUs (AMD EPYC).", "PBEsol single point, with a search for lower electronic states, in the DFT code, 2 runs (128 atoms): 20 to 22 s each on one H200.", "PBEsol single point, with a search for lower electronic states, in the DFT code, 4 runs (128 atoms): 56 to 269 s each on 16 vCPUs (AMD EPYC, Intel Xeon).", "RPBE stresses of the perfect crystal, for its lattice, in the DFT code (2 atoms): 7 s on 16 vCPUs (AMD EPYC).", "RPBE single point, with a search for lower electronic states, in the DFT code, 2 runs (128 atoms): 21 to 22 s each on one H200.", "RPBE single point, with a search for lower electronic states, in the DFT code, 4 runs (128 atoms): 88 to 307 s each on 16 vCPUs (AMD EPYC).", "r²SCAN relaxation, 4 runs (128 atoms): 10 to 12 s each on one H100.", "r²SCAN single point, with a search for lower electronic states, in the DFT code (128 atoms): 49 s on one H100.", "PBEsol single point, with a search for lower electronic states, in the DFT code (128 atoms): 23 s on one H100.", "RPBE single point, with a search for lower electronic states, in the DFT code (128 atoms): 24 s on one H100."]}